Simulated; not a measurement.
{"formula": "C6H18Cl4N2Pd", "space_group": "P-1", "property": "orbital make-up of the electronic states", "method": {"name": "r²SCAN+rVV10, with Löwdin's projections of the states", "program": "our DFT code", "known_error": "In our tests on 61 crystals, our DFT code and VASP agreed within 0.05 eV on a centre and 1 point on a share nine times in ten, but another choice of orbitals often changes a share by 10 to 60% of itself, and typically moves a centre by 0.1 eV, or by 0.3 for an early metal's d and 0.7 for a metal's p."}, "notes": ["Our DFT code projects the states on free atoms' orbitals, made orthogonal by Löwdin's method, and our own script averages over energy, so counts and shares are approximate.", "A shell's centre is the mean energy of the middle 80% of its filled states, over all its element's atoms, and its marks are the means around their 10% and 90% points. Its count includes its share of the bonds, so a formally empty shell has one too.", "Energies are from the valence-band top, and states are counted down to −12 eV. A shell may have gaps between its marks, so its centre is a mean and needn't be a level. Weight in a distant band can pull a mark far out, and the centre too.", "The shares of the highest filled and the lowest empty state are means over any states that are degenerate with them. Those within 0.3 eV can differ, since a flatter band nearby can outweigh that state.", "The rest of the states lies in shells that aren't named, such as most elements' outer s, or in no orbital, as between the atoms. Most metals' empty p shells aren't projected on, so their neighbours' counts and shares take in part of that weight."], "caution": "Some of these results are doubtful; see the notes after them.", "structure": {"cell": {"a": 7.028, "b": 8.045, "c": 11.647, "alpha": 69.62, "beta": 86.24, "gamma": 89.11}, "sites": [["N", "2i", 0.0161, 0.5512, 0.8102], ["N", "2i", 0.4818, 0.8682, 0.1676], ["H", "2i", 0.0619, 0.415, 0.1229], ["H", "2i", 0.0424, 0.5627, 0.1943], ["H", "2i", 0.1026, 0.8072, 0.7038], ["H", "2i", 0.1191, 0.557, 0.3784], ["H", "2i", 0.1301, 0.2513, 0.3196], ["H", "2i", 0.1527, 0.5211, 0.8371], ["H", "2i", 0.1381, 0.7691, 0.5081], ["H", "2i", 0.1587, 0.3658, 0.505], ["H", "2i", 0.2252, 0.5721, 0.6115], ["H", "2i", 0.3074, 0.0694, 0.5321], ["H", "2i", 0.3287, 0.2143, 0.694], ["H", "2i", 0.313, 0.9847, 0.3454], ["H", "2i", 0.3392, 0.8953, 0.156], ["H", "2i", 0.4378, 0.0207, 0.8829], ["H", "2i", 0.4844, 0.2332, 0.8645], ["H", "2i", 0.4372, 0.6962, 0.3488], ["H", "2i", 0.4694, 0.9094, 0.7183], ["H", "2i", 0.4908, 0.7987, 0.5352], ["Pd", "1a", 0, 0, 0], ["Pd", "1e", 0.5, 0.5, 0], ["C", "2i", 0.017, 0.7035, 0.6913], ["C", "2i", 0.0472, 0.4556, 0.4576], ["C", "2i", 0.0949, 0.6489, 0.585], ["C", "2i", 0.4641, 0.069, 0.5271], ["C", "2i", 0.4801, 0.1835, 0.7005], ["C", "2i", 0.4679, 0.9664, 0.3454], ["Cl", "2i", 0.0213, 0.8529, 0.2104], ["Cl", "2i", 0.2208, 0.8055, 0.9596], ["Cl", "2i", 0.2699, 0.2807, 0.0335], ["Cl", "2i", 0.4922, 0.4514, 0.2101]], "relaxed_in": "r²SCAN+rVV10", "starting_structure": "a measured one from the Crystallography Open Database"}, "values": {"filled_shells": {"N 2p": {"electrons_per_atom": 3.8, "centre_eV": -8.49, "lower_mark_eV": -9.9, "upper_mark_eV": -5.3}, "H 1s": {"electrons_per_atom": 0.6, "centre_eV": -6.25, "lower_mark_eV": -10.1, "upper_mark_eV": -3.2}, "Pd 4d": {"electrons_per_atom": 8.8, "centre_eV": -1.79, "lower_mark_eV": -4.5, "upper_mark_eV": -0.4}, "C 2p": {"electrons_per_atom": 3.0, "centre_eV": -5.43, "lower_mark_eV": -9.2, "upper_mark_eV": -3.2}, "Cl 3p": {"electrons_per_atom": 5.5, "centre_eV": -2.65, "lower_mark_eV": -4.5, "upper_mark_eV": -1.0}}, "shares_within_0.3_eV_of_the_valence_band_top_percent": {"Pd 4d": 66, "Cl 3p": 26, "the rest": 8}, "shares_within_0.3_eV_of_the_conduction_band_bottom_percent": {"Cl 3p": 47, "Pd 4d": 46, "C 2p": 1, "the rest": 6}, "shares_of_the_highest_filled_state_percent": {"Pd 4d": 64, "Cl 3p": 28, "the rest": 8}, "shares_of_the_lowest_empty_state_percent": {"Cl 3p": 46, "Pd 4d": 46, "C 2p": 1, "H 1s": 1, "the rest": 6}}, "ground_state": {"method": "r²SCAN+rVV10", "program": "our DFT code", "energy_above_hull_meV_per_atom": 46, "magnetic_order": "none"}, "notes_on_the_results": {"notes": ["What a shell has below the lowest energy that is counted, as in the 2s bands of N, O and F, is left out, so its count can be short. That limit may run through a band here, so the marks and centres of H 1s may depend on it.", "The remaining notes are on the crystal's structure and ground state.", "Its volume ends 5% smaller than in the measured structure from which it began. The calculation leaves out thermal and zero-point expansion.", "In our tests on crystals of molecules, so narrow a gap in r²SCAN+rVV10 was typically 25 to 40% narrower than HSE06's."]}, "run_times": {"this_property": ["Our DFT code, r²SCAN+rVV10 single point with density of states (62 atoms, 48 k-points, 320-point k-mesh for the density of states): 2.3 min on 16 vCPUs (AMD EPYC)."]}}